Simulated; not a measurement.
{"formula": "ScBr4", "space_group": "C2/m", "property": "refractive index and optical absorption", "method": {"name": "r²SCAN+rVV10 by independent particles, moved to HSE06's gap, without excitons, local fields, phonons or spin–orbit coupling", "program": "dft", "known_error": "In our tests on 54 crystals with direct gaps over 1.2 eV, it missed the refractive index measured below the gap by 3% on average, while Abbe numbers were about a quarter too high, and absorption near the edge was often only half the measured."}, "notes": ["Local fields would lower the index and the absorption most for light polarised perpendicular to its layers. In our tests on four layered semiconductors, that index less the one within the layers was 0.2 to 0.6 too high, so a large birefringence may be half the real one, and a small one many times too small or of the wrong sign.", "The onsets share the error of HSE06's gap. In our tests on 150 semiconductors to which it gave 1 to 4 eV, HSE06 missed the measured gap by 0.3 eV on average, and was up to about 1 eV too narrow in ionic ones.", "Coordinates of k are in the reciprocal axes of the conventional cell.", "The remaining notes are on the crystal's structure and ground state.", "The gap of a halide in r²SCAN+rVV10 is typically 25 to 35% too narrow, by our tests."], "caution": "Some of these results are doubtful; see the notes after them.", "structure": {"cell": {"a": 6.688, "b": 11.533, "c": 9.424, "beta": 100.59}, "sites": [["Sc", "4g", 0, 0.1681, 0], ["Br", "4i", 0.1045, 0, 0.8364], ["Br", "4i", 0.338, 0, 0.5238], ["Br", "8j", 0.1353, 0.3231, 0.8344]], "relaxed_in": "r²SCAN+rVV10", "starting_structure": "a calculated one from the Open Quantum Materials Database"}, "values": {"refractive_index_at_long_wavelengths": 1.84, "electronic_permittivity": 3.4, "refractive_index_at_589_nm": 1.9, "refractive_index_at_589_nm_by_polarisation": {"at 27° from c": 1.85, "along b": 1.86, "at 17° from a": 2.0}, "birefringence_at_long_wavelengths": 0.135, "birefringence_at_589_nm": 0.152, "abbe_number": 19, "onset_of_direct_absorption_at_1_per_μm_eV": 3.12, "onset_above_band_gap_eV": 0.03, "onset_of_direct_absorption_at_10_per_μm_eV": 4.64, "direct_absorption_at_589_nm_per_μm": 0, "efficiency_of_an_ideal_solar_cell_0.5_μm_thick_by_direct_absorption_percent": 2.0}, "ground_state": {"method": "r²SCAN+rVV10", "program": "dft", "energy_above_hull_meV_per_atom": 54, "magnetic_order": "none"}, "notes_on_the_results": {"notes": ["Every transition is moved up by 1.01 eV, which makes the least direct gap 3.09 eV, as in HSE06. That is also its band gap, to within 0.02 eV.", "The transition across r²SCAN+rVV10's least direct gap, at a point near k = (0.49, 0, 0.01), is weak: its Kane energy 2|p|²/m is 0.07 eV, as a mean over polarisations. The first transition at that point whose mean Kane energy is 1 eV or more lies 2.18 eV higher.", "Some polarisation reaches 1 per μm at 3.09 eV, and at 4.04 eV all of them do, a spread of 0.95 eV. The first polarisation lies at 5° from c and the last nearly perpendicular to the bc plane, 75° apart. In between, the strongest absorption falls back to 0.37 per μm, at 3.87 eV.", "Up to 10 eV, the mean ε₂, smoothed by 0.1 eV, has peaks of 4.6 at 5.3 eV, 4.1 at 6.6 eV and 3.7 at 7.5 eV.", "Sunlight (AM1.5G) offers 1.4 mA/cm² above the band gap of 3.08 eV, of which a film 500 nm thick on a mirror, with no reflection at its front, absorbs 0.8. With only the radiative loss of a perfect absorber with that gap, a film's efficiency would be 2.0%.", "Spin–orbit coupling, which is left out, narrows the band gap by 0.08 eV, and may move the onsets by as much."]}, "run_times": {"this_property": ["HSE06 single point with band energies (10 atoms, 24 k-points, bands at 4 k-points): 17 s on 16 vCPUs (Intel Xeon).", "r²SCAN+rVV10 single point with independent-particle optics (10 atoms, 48 k-points, 110 bands, k·p interpolation between the k-points): 70 s on 4 vCPUs (Intel Xeon).", "r²SCAN+rVV10 single point with independent-particle optics (10 atoms, 48 k-points, 1 k-point for the optics, 31 empty bands): 37 s on 4 vCPUs (Intel Xeon).", "Together these used 12 vCPU-minutes."]}}